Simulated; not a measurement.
{"material": "amorphous Si₆₃C₃₇ at 2.449 g/cm³", "family": "covalent amorphous films", "design": {"base": "C", "second": "Si", "second_percent": 63, "third": null, "third_percent": 0, "fourth": null, "fourth_percent": 0, "packing": 98}, "nominal_atomic_percent": {"C": 37.0, "Si": 63.0}, "method": "One cell of this glass, which learned potentials quenched from the melt and DFT then relaxed. One cell's values scatter about the glass's. Springs hindered gas molecules from forming while it was hot, and where there is Si they also hinder any O from bonding to C or H. The density is an input. So fast a quench leaves far more dangling bonds than a real film has, and the composition may really crystallise or unmix. VASP then calculated the cells in r²SCAN+rVV10 at one k-point, without spin. A cell counts as relaxed if no force is over 0.15 eV/Å. A learned potential proposes how the ions follow a strain or a field, and directions in which it slides are pinned. That can leave one cell's modulus a fifth too high. The moduli are Voigt's averages, an upper bound. Neighbours are counted within 0.4 Å of the sum of their covalent radii but not across four-membered rings, and their means are over the atoms other than hydrogen. The mean bond length averages each kind of bond's median, and leaves out bonds to hydrogen. The formation energy is from the elements' crystals and molecules, whose runs had their own cutoff and k-meshes, with no correction. The electrons' responses are plain r²SCAN's. The spectrum is of independent electrons on a finer mesh, with the empty bands raised by HSE06's shift. The index is at 633 nm, from ε∞ in a finite field, with that spectrum's dispersion. A defect's absorption can pull a cell's index below √ε∞.", "check_against_measurements": {"summary": "Against measurements on deposited films, at their measured densities, this method's mean error, and its root-mean-square error in a change, were: Young's modulus 15% high and 31% (9 cases, and 4 with no value); index 31% high and 76% (10 cases, and 7 with no value); dielectric constant κ 4% low and 23% (13 cases, and 1 with no value). Over amorphous materials of all sorts, they were 1% high and 2% for 50 bond lengths, and 1% high and 13% for 53 coordination numbers. The index did no better than predicting no change. No formation energy or thermal conductivity was compared.", "properties": {"Young's modulus": {"bar": "missed, with an error in a change of 31%, against a bar of 22% and 143% for predicting no change", "least_change_taken_as_resolved": "37%"}, "dielectric constant κ": {"bar": "missed, with an error in a change of 23%, against a bar of 15% and 40% for predicting no change", "least_change_taken_as_resolved": "27%"}, "mean bond length": {"bar": "missed, with an error in a change of 2.7% among films, against a bar of 2% and 22% for predicting no change", "least_change_taken_as_resolved": "4%"}, "mean coordination number": {"bar": "missed, with an error in a change of 13% (15% among films), against a bar of 10% and 69% for predicting no change", "least_change_taken_as_resolved": "17%"}}, "failed": {"refractive index": "an error in a change of 76%, against a bar of 3.5% and 18% for predicting no change"}}, "atoms_in_the_cell": {"C": 37, "Si": 63}, "density_g_per_cm3": 2.449, "youngs_modulus_gpa": 165.858, "mean_coordination": 3.84, "mean_bond_length_angstrom": 2.051, "formation_energy_ev_per_atom": 0.259, "pressure_gpa": -9.059, "bulk_modulus_gpa": 82.332, "shear_modulus_gpa": 71.23, "hse06_gap_between_levels_at_gamma_ev": 0.266, "failures": ["It gave no response to a field. Its gap in r²SCAN is under 0.25 eV, which is too narrow for a finite field."], "structure_from_the_learned_potential": {"cubic_cell_side_angstrom": 11.45, "positions_angstrom": {"C": [[6.543, 1.644, 7.588], [1.05, 4.474, 8.254], [4.82, 4.244, 0.859], [6.92, 5.64, 2.509], [1.331, 7.498, 7.336], [4.614, 6.998, 2.581], [3.694, 6.053, 8.909], [10.201, 6.009, 6.801], [8.53, 8.669, 6.928], [10.78, 0.821, 4.925], [10.164, 10.645, 2.655], [6.26, 10.369, 9.232], [6.117, 7.394, 7.887], [7.287, 0.346, 2.308], [10.833, 9.235, 5.789], [3.577, 9.016, 8.456], [3.917, 6.485, 5.751], [3.863, 0.746, 8.54], [6.216, 4.264, 9.228], [1.586, 1.648, 6.802], [3.923, 3.588, 7.048], [4.28, 0.891, 5.453], [3.459, 3.453, 3.733], [3.87, 9.328, 3.994], [5.502, 6.931, 11.121], [5.68, 10.152, 6.409], [3.338, 3.369, 10.135], [6.079, 1.529, 10.881], [8.252, 10.378, 4.494], [4.416, 1.391, 2.048], [2.212, 10.364, 6.195], [7.998, 8.377, 1.79], [5.316, 9.822, 1.25], [6.531, 7.988, 4.527], [9.295, 6.766, 4.254], [1.323, 4.719, 5.562], [2.04, 0.448, 3.64]], "Si": [[9.373, 5.087, 5.326], [3.026, 4.475, 0.288], [6.934, 3.952, 3.29], [6.492, 8.568, 0.379], [10.793, 6.75, 10.343], [0.975, 0.824, 8.505], [10.796, 6.785, 3.081], [3.176, 7.292, 7.583], [2.624, 8.816, 10.148], [5.224, 3.306, 10.661], [2.781, 1.592, 9.925], [3.494, 7.353, 4.065], [7.013, 4.629, 5.646], [5.727, 0.647, 9.13], [0.618, 5.816, 6.974], [9.712, 7.652, 5.87], [8.309, 2.006, 2.224], [9.266, 11.259, 10.763], [2.694, 10.639, 8.016], [10.115, 9.636, 7.502], [7.235, 9.316, 5.63], [8.457, 1.997, 7.71], [5.267, 8.705, 3.004], [0.353, 4.747, 3.927], [7.424, 0.566, 4.209], [5.406, 9.252, 8.093], [11.409, 4.482, 9.851], [4.867, 3.216, 2.409], [0.689, 3.273, 6.758], [3.511, 6.703, 10.715], [10.051, 0.321, 8.579], [1.172, 8.801, 5.917], [2.422, 10.021, 2.993], [10.058, 2.372, 5.884], [9.347, 5.84, 8.575], [5.755, 0.327, 1.254], [1.224, 0.454, 5.372], [5.507, 5.925, 1.327], [10.782, 10.106, 0.971], [3.454, 1.757, 6.952], [5.983, 0.579, 6.117], [3.427, 9.98, 0.767], [0.452, 8.304, 8.895], [8.337, 10.173, 2.588], [7.881, 7.784, 8.392], [1.226, 1.413, 2.216], [7.976, 1.968, 11.141], [7.703, 7.142, 3.294], [2.978, 4.369, 8.589], [10.103, 10.515, 4.605], [3.613, 1.474, 3.817], [9.845, 7.852, 1.055], [1.954, 3.686, 2.521], [8.124, 3.784, 9.326], [1.284, 8.039, 3.694], [5.854, 3.473, 7.469], [2.981, 0.821, 0.734], [5.57, 6.138, 9.255], [3.258, 4.563, 5.466], [5.831, 6.74, 5.901], [10.457, 1.047, 2.972], [7.635, 9.587, 10.064], [4.0, 10.402, 5.472]]}}, "structure_relaxed_by_dft": {"cubic_cell_side_angstrom": 11.45, "positions_angstrom": {"C": [[6.536, 1.615, 7.621], [1.033, 4.454, 8.234], [4.847, 4.239, 0.849], [6.853, 5.715, 2.535], [1.326, 7.489, 7.324], [4.727, 6.96, 2.623], [3.683, 6.045, 8.906], [10.175, 6.008, 6.818], [8.538, 8.684, 6.947], [10.794, 0.812, 4.905], [10.178, 10.641, 2.651], [6.23, 10.347, 9.241], [6.109, 7.384, 7.874], [7.318, 0.413, 2.348], [10.849, 9.233, 5.789], [3.558, 9.017, 8.467], [3.917, 6.485, 5.768], [3.842, 0.755, 8.544], [6.212, 4.26, 9.224], [1.562, 1.638, 6.792], [3.909, 3.575, 7.04], [4.271, 0.888, 5.443], [3.446, 3.451, 3.733], [3.873, 9.314, 3.99], [5.498, 6.947, 11.099], [5.68, 10.156, 6.409], [3.327, 3.378, 10.135], [6.072, 1.522, 10.894], [8.26, 10.393, 4.525], [4.417, 1.395, 2.042], [2.218, 10.349, 6.191], [8.014, 8.422, 1.786], [5.342, 9.846, 1.276], [6.543, 8.003, 4.542], [9.299, 6.777, 4.259], [1.298, 4.724, 5.54], [2.042, 0.424, 3.621]], "Si": [[9.376, 5.077, 5.313], [3.042, 4.476, 0.292], [6.891, 3.979, 3.323], [6.499, 8.586, 0.387], [10.823, 6.691, 10.342], [0.964, 0.816, 8.507], [10.8, 6.81, 3.081], [3.166, 7.28, 7.579], [2.604, 8.783, 10.165], [5.221, 3.3, 10.656], [2.763, 1.603, 9.93], [3.524, 7.363, 4.107], [7.013, 4.611, 5.671], [5.701, 0.642, 9.146], [0.603, 5.811, 6.973], [9.713, 7.664, 5.879], [8.347, 2.078, 2.174], [9.296, 11.25, 10.771], [2.679, 10.647, 8.02], [10.126, 9.657, 7.503], [7.244, 9.336, 5.655], [8.452, 1.972, 7.752], [5.317, 8.74, 3.018], [0.377, 4.788, 3.874], [7.432, 0.585, 4.246], [5.382, 9.236, 8.084], [11.372, 4.393, 9.825], [4.856, 3.218, 2.409], [0.668, 3.269, 6.726], [3.483, 6.678, 10.704], [10.043, 0.321, 8.596], [1.189, 8.791, 5.91], [2.428, 10.015, 2.957], [9.976, 2.305, 5.869], [9.338, 5.843, 8.588], [5.778, 0.353, 1.279], [1.23, 0.429, 5.356], [5.514, 5.927, 1.26], [10.861, 10.1, 0.978], [3.44, 1.753, 6.947], [5.973, 0.58, 6.14], [3.444, 10.0, 0.752], [0.425, 8.286, 8.897], [8.354, 10.213, 2.613], [7.867, 7.795, 8.405], [1.229, 1.409, 2.19], [7.975, 1.967, 11.121], [7.714, 7.184, 3.3], [2.964, 4.36, 8.576], [10.118, 10.503, 4.593], [3.603, 1.471, 3.805], [9.875, 7.859, 1.042], [1.952, 3.673, 2.486], [8.136, 3.781, 9.328], [1.318, 8.03, 3.671], [5.831, 3.457, 7.481], [2.988, 0.841, 0.724], [5.561, 6.129, 9.238], [3.249, 4.554, 5.459], [5.838, 6.733, 5.926], [10.48, 1.047, 2.947], [7.631, 9.583, 10.07], [4.001, 10.411, 5.462]]}}, "run_times": ["melt and quenches on learned NEPs in LAMMPS, and an anneal on PET-MAD-S 1.6, 6 runs (100 atoms): 3,416 to 4,203 s each on 4 vCPUs (AMD EPYC).", "r²SCAN+rVV10 relaxation in VASP, 6 runs (100 atoms): 456 to 917 s each on 16 vCPUs (AMD EPYC).", "r²SCAN response to a field in VASP, 3 runs (100 atoms): 1,260 to 1,708 s each on 16 vCPUs (AMD EPYC, Intel Xeon).", "r²SCAN+rVV10 force constants in VASP, 3 runs (100 atoms): 496 to 1,601 s each on 16 vCPUs (AMD EPYC).", "r²SCAN+rVV10 elastic constants in VASP, 6 runs (100 atoms): 730 to 1,356 s each on 16 vCPUs (AMD EPYC).", "HSE06 levels in VASP, 4 runs (100 atoms): 131 to 161 s each on 16 vCPUs (AMD EPYC).", "r²SCAN optical spectrum in VASP, 4 runs (100 atoms): 356 to 920 s each on 16 vCPUs (AMD EPYC).", "r²SCAN response to a field in VASP, with no result: 54 s on 16 vCPUs (AMD EPYC)."]}